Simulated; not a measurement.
{"formula": "Zr8Fe2Zn", "space_group": "C2/m", "property": "relaxed structure and formation energy", "method": {"name": "r²SCAN", "program": "dft", "known_error": "On magnetic metals in our tests, it missed measured formation enthalpies by 0.08 eV per atom and volumes by 2% on average. Its competing phases and elements may have used any of our builds. Put on one zero, their energies agreed within 0.13 meV per atom in nine of ten, but about one magnetic run in fifty ended in another state."}, "notes": ["A learned potential took the relaxation's first steps, and DFT finished it. No distortion of lower symmetry was looked for, except any that an order of spins or orbitals brings, so the crystal may be unstable against one.", "The hull is built from a list of measured and predicted phases of these elements, in the same method. Most of those were relaxed by a learned potential and then loosely by DFT, which in a few left the potential's cell as it was.", "In our tests the cohesive energies of 22 transition metals missed by 0.4 eV per atom on average, and a compound carries its elements' errors in proportion.", "The states at the Fermi level are averaged over about 0.1 eV.", "A label such as Zr1 counts that element's sites, in the structure's order.", "The formation energy is relative to ω-Zr (lower in r²SCAN than its usual form), ferromagnetic bcc Fe and hcp Zn.", "Our list of phases has no other structure of this formula, so none was compared.", "r²SCAN puts the magnetic metals Cr, Fe and Co too low in energy beside many of their compounds, so one that has been made can seem unstable, most of all where that element is among its competing phases. In our tests, the formation energies of CoSb, Co₂P, Zr₂Co, HfCo₂, FeGe, FeSi and Cr₃Si lay about 0.1 to 0.2 eV per atom above measured ones, but those of Pt's alloys with Cr or Fe (CrPt₃, FePt, FePt₃ and Fe₃Pt) lay about as far below.", "r²SCAN can give a metal moments that are too large, or that the real one lacks, and can choose the wrong order."], "structure": {"cell": {"a": 15.387, "b": 4.532, "c": 7.017, "beta": 115.67}, "sites": [["Zr", "4i", 0.0944, 0, 0.465], ["Zr", "4i", 0.1834, 0, 0.9738], ["Zr", "4i", 0.3187, 0, 0.7143], ["Zr", "4i", 0.454, 0, 0.2446], ["Fe", "4i", 0.3109, 0, 0.3593], ["Zn", "2a", 0, 0, 0]], "relaxed_in": "r²SCAN", "before_relaxation": {"source": "a calculated one from the Alexandria database", "space_group": "C2/m", "cell": {"a": 15.473, "b": 4.495, "c": 7.092, "beta": 116.82}, "sites": [["Zr", "4i", 0.094, 0, 0.4695], ["Zr", "4i", 0.1851, 0, 0.9742], ["Zr", "4i", 0.3188, 0, 0.7117], ["Zr", "4i", 0.455, 0, 0.2406], ["Fe", "4i", 0.3126, 0, 0.3597], ["Zn", "2a", 0, 0, 0]]}}, "values": {"formation_energy_eV_per_atom": 0.009, "energy_above_hull_meV_per_atom": 122, "cohesive_energy_eV_per_atom": 5.11, "band_gap_eV": 0.0, "states_at_fermi_level_per_eV_per_atom": 0.8, "unenhanced_sommerfeld_coefficient_mJ_per_K2_per_mol_of_atoms": 1.9, "density_g_per_cm3": 6.83, "volume_Å3_per_atom": 20.04, "magnetic_order": "antiferromagnetic", "kind_of_order_is_decided_in_this_method": true, "net_moment_μB_per_formula_unit": 0.0, "dimensions_of_bonding": 3, "is_polar": false, "nearest_neighbours_Å": {"Zr–Fe": 2.44, "Zr–Zn": 2.91}, "neighbours": {"Zr1": "2 Fe at 2.69 Å, 1 Zn at 2.94 Å and 9 Zr at 3.05 to 3.34 Å", "Zr2": "3 Fe (1 at 2.56 and 2 at 3.28 Å), 1 Zn at 2.91 Å and 8 Zr at 2.97 to 3.31 Å", "Zr3": "3 Fe (1 at 2.44 and 2 at 2.91 Å), 8 Zr at 3.12 to 3.39 Å and 2 Zn at 3.48 Å", "Zr4": "1 Fe at 2.65 Å, 9 Zr at 3.02 to 3.39 Å and 2 Zn at 3.10 Å", "Fe": "9 Zr (7 at 2.44 to 2.91 and 2 at 3.28 Å)", "Zn": "12 Zr (8 at 2.91 to 3.10 and 4 at 3.48 Å) [cuboctahedron]"}, "shortest_distances_of_other_pairs_Å": {"Fe–Fe": 3.97}, "lowest_mixture_of_other_formulas": [{"formula": "Zr", "share_of_atoms": 0.545}, {"formula": "ZrFe2", "space_group": "Fd-3m", "share_of_atoms": 0.273, "formation_energy_eV_per_atom": -0.199, "structure_is_from": "the Materials Project"}, {"formula": "ZrZn", "space_group": "Pm-3m", "share_of_atoms": 0.182, "formation_energy_eV_per_atom": -0.322, "structure_is_from": "the Materials Project"}], "energy_above_that_mixture_meV_per_atom": 122}, "run_times": {"relaxation_and_ground_state": ["The learned potential PET-OMat, first guess at the structure, which DFT may not use (11 atoms): 9 s on 4 vCPUs (AMD EPYC).", "r²SCAN single point, 2 runs (11 atoms): 22 s (192 k-points, light settings) and 31 s (48 k-points, spin-polarised) on 4 vCPUs (Intel Xeon).", "r²SCAN single point, 22 runs (spin-polarised): from 8 s (11 atoms, 240 k-points, light settings) to 3.0 min (22 atoms, 216 k-points) on 16 vCPUs, summing to 14 min.", "r²SCAN relaxation, 3 runs: from 13 s (11 atoms, 192 k-points, 9 steps) to 37 s (22 atoms, 96 k-points, spin-polarised, 7 steps) on 16 vCPUs (AMD EPYC), summing to 85 s.", "r²SCAN single point, 3 runs (11 atoms, spin-polarised, light settings): from 16 s to 22 s (both of those: 192 k-points) on 16 vCPUs (AMD EPYC), summing to 57 s.", "r²SCAN single point with band energies (22 atoms, 216 k-points, bands at 157 k-points, spin-polarised): 62 s on 16 vCPUs (AMD EPYC).", "Together these used 4.8 vCPU-hours."]}}